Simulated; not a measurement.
{"formula": "InAl3N4", "space_group": "Cm", "property": "electronic permittivity and Born charges", "method": {"name": "HSE06 perturbation theory, with the ions held, on the structure from r²SCAN", "program": "dft", "known_error": "In our tests of HSE06 on 19 crystals without moments, the electronic permittivity was typically 2% from the measured one, and at worst 35% too low."}, "notes": ["The indices and the reflectance, at normal incidence, hold well below the gap and above the vibrations, and the polarisability is by Clausius and Mossotti's relation. A single permittivity is a mean over directions, and the single index and the reflectance follow from the mean electronic permittivity. The principal indices are listed lowest first, and the birefringence is their spread.", "Tensors have x along a and y in the plane of a and b, and a Born tensor is that of the atom at its site's listed position, with a row for each direction of the field. An element's sites are numbered in the structure's order.", "The structure's stability wasn't tested in HSE06.", "The remaining notes are on the crystal's structure and ground state.", "The gap in r²SCAN is typically 20 to 30% too narrow, by our tests."], "values": {"electronic_permittivity": 4.67, "refractive_index": 2.16, "principal_refractive_indices": [2.133, 2.152, 2.196], "birefringence": 0.062, "reflectance_below_the_gap": 0.135, "electronic_polarisability_Å3_per_formula_unit": 12.2, "electronic_permittivity_tensor": [[4.74, 0, 0.09], [0, 4.55, 0], [0.09, 0, 4.71]], "born_charges_e": [{"site": "In", "mean": 2.64, "tensor": [[2.67, 0, -0.01], [0, 2.68, 0], [0.04, 0, 2.58]]}, {"site": "Al1", "mean": 2.65, "tensor": [[2.79, 0, 0.12], [0, 2.5, 0], [0.17, 0, 2.66]]}, {"site": "Al2", "mean": 2.64, "tensor": [[2.64, 0, 0.05], [0, 2.57, 0], [-0.01, 0, 2.72]]}, {"site": "Al3", "mean": 2.62, "tensor": [[2.7, 0, 0.07], [0, 2.59, 0], [0.06, 0, 2.55]]}, {"site": "N1", "mean": -2.62, "tensor": [[-2.69, 0, -0.01], [0, -2.57, 0], [0.03, 0, -2.6]]}, {"site": "N2", "mean": -2.68, "tensor": [[-2.78, 0, -0.03], [0, -2.62, 0], [-0.06, 0, -2.64]]}, {"site": "N3", "mean": -2.59, "tensor": [[-2.6, 0, -0.05], [0, -2.55, 0], [-0.12, 0, -2.62]]}, {"site": "N4", "mean": -2.66, "tensor": [[-2.73, 0, -0.13], [0, -2.61, 0], [-0.11, 0, -2.66]]}]}, "structure": {"cell": {"a": 11.774, "b": 3.202, "c": 5.575, "beta": 117.84}, "sites": [["In", "2a", 0, 0, 0], ["Al", "2a", 0.2443, 0, 0.5813], ["Al", "2a", 0.4968, 0, 0.5036], ["Al", "2a", 0.7546, 0, 0.0932], ["N", "2a", 0.2037, 0, 0.2049], ["N", "2a", 0.4232, 0, 0.734], ["N", "2a", 0.6861, 0, 0.6944], ["N", "2a", 0.9375, 0, 0.2983]], "relaxed_in": "r²SCAN", "starting_structure": "an ordered model of a disordered alloy, made by putting other elements into a structure from the Materials Project or the Crystallography Open Database and relaxing it with the learned potential PET-OMat"}, "ground_state": {"method": "r²SCAN", "program": "dft", "energy_above_hull_meV_per_atom": 85, "magnetic_order": "none"}, "run_times": {"this_property": ["HSE06 single point (8 atoms, 48 k-points): 6 s on 16 vCPUs (AMD EPYC).", "HSE06 DFPT permittivity and Born charges with their ground state (8 atoms, 48 k-points): 2.2 min on 16 vCPUs (AMD EPYC).", "HSE06 DFPT permittivity and Born charges with their ground state (8 atoms, 225 k-points, 384-point k-mesh for the field's response in a reduced basis, 48-point k-mesh for the exact exchange in that response): 25 min on 32 vCPUs (Intel Xeon).", "Together these used 14 vCPU-hours."]}}